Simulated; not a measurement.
{"formula": "CuAuAl2O4", "space_group": "P-6m2", "property": "spin–orbit splittings at the band edges", "method": {"name": "r²SCAN with spin–orbit coupling", "program": "dft", "known_error": "In our tests on 11 semiconductors with no atom heavier than tellurium, r²SCAN's split-off energies were typically 5% under the measured ones (in Carrier and Wei, arXiv:cond-mat/0403409), while its gaps are usually too narrow, and its spin splittings have had only one test against measurement (Sakano et al., arXiv:1205.3005)."}, "notes": ["The bands, and so the gap, were made self-consistent with spin–orbit coupling, with no atom moved.", "The remaining notes are on the crystal's structure and ground state.", "r²SCAN binds monovalent Cu in oxides too weakly against divalent Cu and the metal, by about 0.1 eV for each Cu atom in our test against measurement. So it makes Cu₂O unstable against CuO and Cu, though the real one is stable.", "r²SCAN puts Cu's and Ag's filled d levels too high, so such a compound's gap is typically 0.8 to 1.5 eV too narrow, and can close."], "values": {"r²SCAN_gap_without_the_coupling_eV": 1.38, "r²SCAN_gap_with_the_coupling_eV": 1.3, "valence_top_at": "L", "conduction_bottom_at": "Γ", "valence_spin_splitting_meV": 0, "valence_spin_splitting_coefficient_α_eV_Å": "under 0.05", "conduction_spin_splitting_meV": 0, "conduction_spin_splitting_coefficient_α_eV_Å": "under 0.05"}, "structure": {"cell": {"a": 2.875, "c": 11.766}, "sites": [["Cu", "1a", 0, 0, 0], ["Au", "1d", "1/3", "2/3", 0.5], ["Al", "2i", "2/3", "1/3", 0.2394], ["O", "2g", 0, 0, 0.158], ["O", "2h", "1/3", "2/3", 0.3198]], "relaxed_in": "r²SCAN", "starting_structure": "a calculated one from the Open Quantum Materials Database"}, "ground_state": {"method": "r²SCAN", "program": "dft", "energy_above_hull_meV_per_atom": 77, "magnetic_order": "none"}, "notes_on_the_results": {"notes": ["Without the coupling, neither edge is a threefold level that lies clear of the other bands, so no split-off energy is given.", "Spins at the valence edge: the band's two branches lie within 1 meV of each other. Near L they have no splitting that is linear in k, or one with a coefficient under 0.05 eV Å. The fit gives about 0.049, which is too small to be resolved here.", "Spins at the conduction edge: the band's two branches lie within 1 meV of each other. Near Γ they have no splitting that is linear in k, or one with a coefficient under 0.05 eV Å."]}, "run_times": {"this_property": ["r²SCAN+SOC single point with band energies (8 atoms, 128 k-points, with a search for the band edges over many further k-points): 10 s on 16 vCPUs (AMD EPYC)."]}}